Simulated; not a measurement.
{"formula": "ScIrSi3", "space_group": "I4mm", "property": "electric field gradients and quadrupole couplings", "method": {"name": "r²SCAN", "program": "dft", "known_error": "These runs use's own PAW data, which differ from the ground state's."}, "notes": ["The gradients are for atoms at rest. Vzz is the tensor's principal value of largest size. A coupling is the size of eQVzz/h, for the isotope's tabulated quadrupole moment Q (Stone, IAEA, INDC(NDS)-0833, 2021). A site's number counts its element's sites in the structure's order.", "Spin–orbit coupling is left out, which can move the gradients at and beside Ir. In our tests it moved some heavy elements' by next to nothing, and Bi's in Bi₂Se₃ by over half."], "caution": "Some of these results are doubtful; see the notes after them.", "structure": {"cell": {"a": 4.063, "c": 9.804}, "sites": [["Sc", "2a", 0, 0, 0], ["Ir", "2a", 0, 0, 0.3411], ["Si", "2a", 0, 0, 0.5741], ["Si", "4b", 0, 0.5, 0.2242]], "relaxed_in": "r²SCAN", "starting_structure": "a guess, made by putting other elements into another crystal's structure, and relaxing or resizing it with learned potentials"}, "values": {"sites": {"Sc": {"Vzz_1e21_V_per_m2": 1.34, "asymmetry": 0.0, "isotope": "45Sc", "quadrupole_coupling_size_MHz": 7.15, "highest_NQR_line_MHz": 1.53}, "Ir": {"Vzz_1e21_V_per_m2": -8.73, "asymmetry": 0.0, "Vzz_axis": "along c (towards a neighbouring Si)", "isotope": "191Ir", "quadrupole_coupling_size_MHz": 172, "highest_NQR_line_MHz": 86.1}, "Si1": {"Vzz_1e21_V_per_m2": -4.99, "asymmetry": 0.0}, "Si2": {"Vzz_1e21_V_per_m2": 5.7, "asymmetry": 0.16}}}, "ground_state": {"method": "r²SCAN", "program": "dft", "energy_above_hull_meV_per_atom": 108, "magnetic_order": "none"}, "notes_on_the_results": {"notes": ["By Löwdin's projections in the DFT code, Ir's d orbitals hold 8.18 electrons, and dxy + dx²−y² − (dxz + dyz)/2 − dz² is 0.00, with z along the axis of Vzz. These counts move charge from anions to cations, so they compare only between sites with like neighbours, and to about 0.03 electron. A positive imbalance makes Vzz more positive, but uneven p orbitals, which aren't counted, often outweigh it.", "The gradient at Ir is less sure than the known error says.", "At Sc, Si1 and Si2, a coarser mesh of k-points may change the gradient by up to a quarter, or by 0.04 × 10²¹ V/m² where it is small."]}, "run_times": {"this_property": ["r²SCAN single point with electric field gradients (5 atoms, 4,800 k-points): 65 s on 4 vCPUs (Intel Xeon).", "r²SCAN single point with electric field gradients on a coarser k-mesh as a check (5 atoms, 2,304 k-points): 55 s on 4 vCPUs (Intel Xeon).", "r²SCAN single point (5 atoms, 1,125 k-points): 19 s on 4 vCPUs (Intel Xeon).", "Together these used 9.3 vCPU-minutes."]}}